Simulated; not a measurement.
{"material": "HfGe₂ on ZnSe(110)", "family": "semiconductors under one contact", "design": {"semiconductor": "ZnSe", "face": "(110)", "contact": "HfGe2"}, "name": "HfGe₂ on ZnSe(110)", "semiconductor": "ZnSe", "semiconductor_face": "(110)", "contact": "HfGe2", "contact_structure": "C49", "contact_space_group": "Cmcm", "spin": "none, so any magnetic order is left out", "terminating_element": null, "segregated_element": null, "method": "Periodic cells of alternating semiconductor and contact, each with two interfaces and its own orientation of the contact, which takes the strain. The learned potential PET-MAD chose each cell's endings and arrangement. Our DFT code then relaxed all but the semiconductor's middle in r²SCAN (PAW, 480 eV). A barrier joins r²SCAN's Fermi level to the bulk's HSE06 band edges through the electrostatic potential in that middle, with spin–orbit coupling in the valence edge. It and the interface energy are means of the cell's two interfaces. The interface energy is against the bulk semiconductor and the strained contact, whose strain energy is the learned potential's, at the chemical potentials given, which are in the middle of any range that is left free, and against the pure element for any added atoms. That with no reservoir has each cell at the potentials that favour it least, of those that the two crystals allow. A relaxation has settled once its forces are under 0.12 eV/Å and the next step promises under 0.03 eV, or once they are under 0.35 eV/Å and two steps have gained under 0.03 eV.", "check_against_measurements": {"summary": "The calculated electron barriers were compared with 84 published values, for cleanly laid metals and a few silicides on 16 semiconductors, and their difference between two semiconductors under one contact was 0.42 eV off (root mean square), or 0.38 eV without two partly finished cases. Diamond, SiC, GaN and ZnO were then set aside, as their barriers had been 0.6 to 1.2 eV off in separate checks of changing the contact, and on the other eleven it was 0.30 eV off, against 0.58 eV for predicting none, with barriers that were 0.16 eV too low on average, and nearly 0.4 eV on ZnS, ZnTe and CdTe. The difference between two contacts on one III–V crystal was worse than predicting none, and so was that between two nitrides or other such compounds on Si or Ge. On Ge, counting a later comparison, six of the seven contacts that were calculated under 0.35 eV measure 0.49 to 0.60. The ordered alloys, InAs, GaSb, AlSb, AlP, BP, BAs, BeTe, CdSe, the polar faces of CdS, compound contacts on any of these but Si and Ge, hole barriers, interface energies and the effect of changing the face are unchecked.", "properties": {"electron barrier": {"bar": "missed, with an error in a change of 0.42 eV, against a bar of 0.40 and 1.50 for predicting no change, once two partly finished cases are counted", "least_change_taken_as_resolved": "0.45 eV"}}, "failed": {"a barrier's change between two contacts on one III–V crystal": "an error in a change of 0.22 eV, against a bar of 0.40 and 0.17 for predicting no change", "a barrier's change between two nitrides or other such compounds on Si or Ge": "an error in a change of 0.36 eV, against a bar of 0.40 and 0.26 for predicting no change"}}, "notes": ["every interface is clean and at 0 K; the search lets the outer 3 to 4 Å of each crystal mix, which for a reactive metal can take up most or all of the contact, as that may be only 11 Å thick", "the search is short and can miss the lowest arrangement, and the barriers have no image lowering or band bending", "the k-mesh is shifted to leave out the zone's centre, so states at a band's very edge aren't sampled; a negative barrier means that the Fermi level lies in the band, and its size is rough", "VASP supplied the band edges' small steps from the k-mesh to the true extrema, and the spin–orbit shift"], "caution": "Some of these results are doubtful; see the notes after them.", "electron_barrier_eV": 0.87, "hole_barrier_eV": 1.43, "hse06_band_gap_eV": 2.29, "interface_energy_J_per_m2": 0.41, "interface_energy_with_no_reservoir_J_per_m2": 1.3, "values_are": "means over the cells", "cells_without_a_result": 0, "barrier_standard_error_eV": 0.16, "barrier_standard_error_is": "from the difference between a cell's two interfaces", "chemical_potentials_against_the_elements_eV": {"Zn": -0.85, "Se": -0.85, "Hf": -0.72, "Ge": -0.36}, "cells": [{"contact_face": "(110)", "contact_strains_percent": [3.4, 0.8], "area_angstrom2": 90.8, "formula": "Ge36Hf25Se58Zn51", "electron_barrier_eV": 0.96, "hole_barrier_eV": 1.33, "interface_energy_J_per_m2": 0.27, "rough_electron_barriers_at_the_semiconductors_upper_and_lower_faces_from_the_field_in_its_middle_eV": [1.28, 0.65], "k_mesh": [4, 2, 1], "largest_force_eV_per_angstrom": 0.075, "relaxation_settled": true, "thickest_mixed_layer_angstrom": 1.0, "contact_atoms": 61, "contact_atoms_over_3.6_angstrom_from_the_semiconductors": 34, "structure_from_the_learned_potential": {"lattice_angstrom": [[8.015, 0.0, 0.0], [0.0, 11.334, 0.0], [2.889, -4.3, 40.902]], "species": ["Ge", "Ge", "Ge", "Ge", "Ge", "Ge", "Ge", "Ge", "Ge", "Ge", "Ge", "Ge", "Hf", "Hf", "Hf", "Hf", "Hf", "Hf", "Zn", "Se", "Se", "Se", "Zn", "Se", "Hf", "Se", "Se", "Zn", "Se", "Se", "Se", "Zn", "Zn", "Zn", "Se", "Se", "Zn", "Se", "Zn", "Se", "Zn", "Zn", "Zn", "Zn", "Zn", "Zn", "Se", "Se", "Se", "Se", "Se", "Se", "Se", "Se", "Zn", "Zn", "Zn", "Zn", "Se", "Se", "Se", "Se", "Zn", "Zn", "Zn", "Zn", "Se", "Se", "Se", "Se", "Zn", "Zn", "Zn", "Zn", "Se", "Se", "Se", "Se", "Zn", "Zn", "Zn", "Zn", "Se", "Se", "Se", "Se", "Zn", "Zn", "Zn", "Zn", "Se", "Se", "Se", "Se", "Zn", "Zn", "Zn", "Zn", "Se", "Se", "Se", "Se", "Zn", "Zn", "Zn", "Zn", "Se", "Se", "Se", "Se", "Zn", "Zn", "Zn", "Zn", "Zn", "Zn", "Zn", "Zn", "Se", "Se", "Se", "Se", "Se", "Se", "Se", "Se", "Se", "Zn", "Hf", "Hf", "Hf", "Hf", "Hf", "Hf", "Ge", "Ge", "Ge", "Ge", "Ge", "Ge", "Ge", "Ge", "Ge", "Ge", "Ge", "Ge", "Hf", "Hf", "Hf", "Hf", "Hf", "Hf", "Ge", "Ge", "Ge", "Ge", "Ge", "Ge", "Ge", "Ge", "Ge", "Ge", "Ge", "Ge", "Hf", "Hf", "Hf", "Hf", "Hf", "Hf"], "cartesian_positions_angstrom": [[0.168, 5.978, -18.849], [0.158, 2.252, -18.822], [0.184, 9.72, -18.783], [5.309, 4.072, -18.338], [5.279, 7.928, -18.29], [5.23, 0.291, -18.259], [3.581, 5.951, -17.877], [3.512, 2.221, -17.782], [3.441, 9.738, -17.755], [0.644, 0.363, -17.079], [0.546, 4.135, -17.049], [0.571, 7.817, -16.998], [6.344, 5.994, -16.696], [6.387, 2.229, -16.63], [6.433, 9.778, -16.594], [3.311, 0.335, -15.917], [3.394, 7.731, -15.918], [3.184, 4.153, -15.881], [1.363, 9.621, -15.448], [5.566, 4.179, -14.854], [5.751, 7.896, -14.694], [5.655, 0.366, -14.68], [0.044, 3.306, -14.612], [2.272, 6.072, -14.367], [0.214, 0.489, -14.464], [2.409, 2.052, -14.098], [8.023, 10.082, -12.25], [5.898, 8.658, -12.181], [0.062, 4.134, -12.127], [3.94, 10.082, -12.191], [4.068, 4.395, -11.878], [2.03, 8.821, -11.684], [2.174, 2.988, -11.649], [5.999, 3.139, -11.468], [6.041, 7.194, -10.176], [1.972, 7.106, -10.037], [7.982, 5.703, -10.122], [5.995, 1.323, -9.945], [8.018, 11.314, -10.05], [2.025, 1.34, -9.935], [4.0, 11.221, -10.042], [4.048, 5.756, -9.94], [6.033, 8.476, -8.041], [6.016, 2.836, -7.982], [1.998, 2.851, -7.987], [1.992, 8.499, -7.988], [8.005, 4.284, -8.084], [8.015, 9.916, -8.035], [4.017, 9.876, -8.005], [4.013, 4.27, -7.993], [6.011, 7.084, -6.011], [6.011, 1.417, -6.011], [2.004, 7.084, -6.011], [2.004, 1.417, -6.011], [0.0, 0.0, -6.011], [0.0, 5.667, -6.011], [4.007, 0.0, -6.011], [4.007, 5.667, -6.011], [0.0, 9.918, -4.007], [0.0, 4.25, -4.007], [4.007, 9.918, -4.007], [4.007, 4.25, -4.007], [2.004, 2.834, -4.007], [2.004, 8.501, -4.007], [6.011, 2.834, -4.007], [6.011, 8.501, -4.007], [2.004, 1.417, -2.004], [2.004, 7.084, -2.004], [6.011, 1.417, -2.004], [6.011, 7.084, -2.004], [4.007, 5.667, -2.004], [4.007, 0.0, -2.004], [0.0, 5.667, -2.004], [0.0, 0.0, -2.004], [4.007, 4.25, 0.0], [4.007, 9.918, 0.0], [0.0, 4.25, 0.0], [0.0, 9.918, 0.0], [6.011, 8.501, 0.0], [6.011, 2.834, 0.0], [2.004, 8.501, 0.0], [2.004, 2.834, 0.0], [6.011, 7.084, 2.004], [6.011, 1.417, 2.004], [2.004, 7.084, 2.004], [2.004, 1.417, 2.004], [0.0, 0.0, 2.004], [0.0, 5.667, 2.004], [4.007, 0.0, 2.004], [4.007, 5.667, 2.004], [0.0, 9.918, 4.007], [0.0, 4.25, 4.007], [4.007, 9.918, 4.007], [4.007, 4.25, 4.007], [2.004, 2.834, 4.007], [2.004, 8.501, 4.007], [6.011, 2.834, 4.007], [6.011, 8.501, 4.007], [2.004, 1.417, 6.011], [2.004, 7.084, 6.011], [6.011, 1.417, 6.011], [6.011, 7.084, 6.011], [4.007, 5.667, 6.011], [4.007, 0.0, 6.011], [0.0, 5.667, 6.011], [0.0, 0.0, 6.011], [8.014, 9.855, 7.952], [0.017, 4.216, 7.951], [3.997, 9.819, 7.993], [4.011, 4.351, 8.1], [5.995, 2.892, 8.013], [2.061, 2.846, 8.007], [6.027, 8.428, 8.063], [1.956, 8.423, 8.106], [4.038, 0.286, 9.561], [0.163, 11.484, 9.678], [7.878, 5.663, 9.852], [3.973, 5.952, 9.994], [6.133, 1.418, 9.981], [2.079, 1.525, 10.001], [6.049, 7.214, 10.162], [1.811, 7.104, 10.238], [7.786, 3.924, 11.845], [7.99, 10.844, 12.136], [4.146, 9.304, 12.404], [4.157, 5.389, 12.479], [4.173, 1.708, 12.586], [0.676, 7.377, 12.69], [6.764, 1.753, 12.906], [6.506, 9.211, 13.507], [6.584, 5.467, 13.536], [3.535, 11.12, 14.328], [3.537, 7.367, 14.318], [3.522, 3.565, 14.368], [1.226, 1.717, 14.591], [1.302, 5.514, 14.584], [1.286, 9.168, 14.606], [6.355, 3.466, 15.314], [6.326, 11.224, 15.32], [6.434, 7.351, 15.431], [4.704, 5.464, 15.945], [4.695, 9.237, 15.955], [4.549, 1.675, 16.012], [1.644, 11.163, 16.354], [1.641, 3.551, 16.395], [1.684, 7.336, 16.42], [7.583, 5.418, 17.02], [7.589, 9.283, 17.013], [7.569, 1.676, 17.044], [4.295, 7.345, 17.91], [4.306, 11.104, 17.91], [4.308, 3.595, 17.908], [2.157, 5.466, 18.361], [2.152, 9.232, 18.358], [2.145, 1.69, 18.338], [7.263, 7.348, 18.99], [7.241, 11.129, 19.036], [7.23, 3.572, 19.035], [5.544, 5.474, 19.519], [5.549, 9.226, 19.505], [5.519, 1.677, 19.498], [2.59, 7.345, 20.164], [2.574, 11.133, 20.149], [2.583, 3.579, 20.147], [0.466, 5.476, 20.631], [0.45, 9.208, 20.638], [0.453, 1.701, 20.649], [5.18, 7.36, 21.496], [5.16, 11.116, 21.474], [5.174, 3.556, 21.472]]}, "structure_relaxed_in_r2scan": {"lattice_angstrom": [[8.015, 0.0, 0.0], [0.0, 11.334, 0.0], [2.901, -4.297, 40.908]], "species": ["Ge", "Ge", "Ge", "Ge", "Ge", "Ge", "Ge", "Ge", "Ge", "Ge", "Ge", "Ge", "Hf", "Hf", "Hf", "Hf", "Hf", "Hf", "Zn", "Se", "Se", "Se", "Zn", "Se", "Hf", "Se", "Se", "Zn", "Se", "Se", "Se", "Zn", "Zn", "Zn", "Se", "Se", "Zn", "Se", "Zn", "Se", "Zn", "Zn", "Zn", "Zn", "Zn", "Zn", "Se", "Se", "Se", "Se", "Se", "Se", "Se", "Se", "Zn", "Zn", "Zn", "Zn", "Se", "Se", "Se", "Se", "Zn", "Zn", "Zn", "Zn", "Se", "Se", "Se", "Se", "Zn", "Zn", "Zn", "Zn", "Se", "Se", "Se", "Se", "Zn", "Zn", "Zn", "Zn", "Se", "Se", "Se", "Se", "Zn", "Zn", "Zn", "Zn", "Se", "Se", "Se", "Se", "Zn", "Zn", "Zn", "Zn", "Se", "Se", "Se", "Se", "Zn", "Zn", "Zn", "Zn", "Se", "Se", "Se", "Se", "Zn", "Zn", "Zn", "Zn", "Zn", "Zn", "Zn", "Zn", "Se", "Se", "Se", "Se", "Se", "Se", "Se", "Se", "Se", "Zn", "Hf", "Hf", "Hf", "Hf", "Hf", "Hf", "Ge", "Ge", "Ge", "Ge", "Ge", "Ge", "Ge", "Ge", "Ge", "Ge", "Ge", "Ge", "Hf", "Hf", "Hf", "Hf", "Hf", "Hf", "Ge", "Ge", "Ge", "Ge", "Ge", "Ge", "Ge", "Ge", "Ge", "Ge", "Ge", "Ge", "Hf", "Hf", "Hf", "Hf", "Hf", "Hf"], "cartesian_positions_angstrom": [[0.168, 5.968, -18.844], [0.158, 2.242, -18.824], [0.181, 9.757, -18.794], [5.266, 4.078, -18.317], [5.31, 7.91, -18.284], [5.254, 0.309, -18.277], [3.56, 5.968, -17.862], [3.499, 2.209, -17.777], [3.51, 9.739, -17.78], [0.641, 0.391, -17.072], [0.558, 4.124, -17.05], [0.575, 7.83, -17.044], [6.349, 5.981, -16.679], [6.381, 2.232, -16.655], [6.459, 9.79, -16.6], [3.308, 0.313, -15.934], [3.391, 7.761, -15.908], [3.212, 4.152, -15.882], [1.298, 9.593, -15.466], [5.598, 4.181, -14.828], [5.749, 7.893, -14.682], [5.662, 0.359, -14.705], [0.094, 3.255, -14.65], [2.209, 6.093, -14.403], [0.233, 0.441, -14.453], [2.396, 2.05, -14.103], [8.008, 10.063, -12.217], [5.894, 8.654, -12.196], [0.055, 4.153, -12.13], [3.942, 10.075, -12.169], [4.057, 4.395, -11.887], [2.02, 8.823, -11.677], [2.156, 2.992, -11.668], [6.001, 3.157, -11.464], [6.045, 7.188, -10.167], [1.979, 7.101, -10.023], [7.988, 5.692, -10.143], [5.995, 1.33, -9.94], [8.019, 11.317, -10.057], [2.025, 1.348, -9.931], [3.999, 11.221, -10.043], [4.052, 5.752, -9.95], [6.036, 8.476, -8.048], [6.016, 2.843, -7.984], [1.994, 2.858, -7.992], [1.992, 8.502, -7.992], [8.004, 4.289, -8.079], [8.017, 9.919, -8.032], [4.019, 9.876, -7.997], [4.012, 4.27, -7.988], [6.011, 7.084, -6.011], [6.011, 1.417, -6.011], [2.004, 7.084, -6.011], [2.004, 1.417, -6.011], [0.0, 0.0, -6.011], [0.0, 5.667, -6.011], [4.007, 0.0, -6.011], [4.007, 5.667, -6.011], [0.0, 9.918, -4.007], [0.0, 4.25, -4.007], [4.007, 9.918, -4.007], [4.007, 4.25, -4.007], [2.004, 2.834, -4.007], [2.004, 8.501, -4.007], [6.011, 2.834, -4.007], [6.011, 8.501, -4.007], [2.004, 1.417, -2.004], [2.004, 7.084, -2.004], [6.011, 1.417, -2.004], [6.011, 7.084, -2.004], [4.007, 5.667, -2.004], [4.007, 0.0, -2.004], [0.0, 5.667, -2.004], [0.0, 0.0, -2.004], [4.007, 4.25, 0.0], [4.007, 9.918, 0.0], [0.0, 4.25, 0.0], [0.0, 9.918, 0.0], [6.011, 8.501, 0.0], [6.011, 2.834, 0.0], [2.004, 8.501, 0.0], [2.004, 2.834, 0.0], [6.011, 7.084, 2.004], [6.011, 1.417, 2.004], [2.004, 7.084, 2.004], [2.004, 1.417, 2.004], [0.0, 0.0, 2.004], [0.0, 5.667, 2.004], [4.007, 0.0, 2.004], [4.007, 5.667, 2.004], [0.0, 9.918, 4.007], [0.0, 4.25, 4.007], [4.007, 9.918, 4.007], [4.007, 4.25, 4.007], [2.004, 2.834, 4.007], [2.004, 8.501, 4.007], [6.011, 2.834, 4.007], [6.011, 8.501, 4.007], [2.004, 1.417, 6.011], [2.004, 7.084, 6.011], [6.011, 1.417, 6.011], [6.011, 7.084, 6.011], [4.007, 5.667, 6.011], [4.007, 0.0, 6.011], [0.0, 5.667, 6.011], [0.0, 0.0, 6.011], [8.026, 9.845, 7.939], [0.022, 4.214, 7.943], [3.99, 9.821, 7.98], [4.01, 4.344, 8.089], [5.995, 2.893, 8.02], [2.062, 2.844, 8.016], [6.026, 8.443, 8.055], [1.958, 8.404, 8.124], [4.052, 0.286, 9.556], [0.151, 11.487, 9.66], [7.888, 5.681, 9.838], [3.971, 5.967, 9.98], [6.135, 1.413, 9.947], [2.078, 1.507, 9.992], [6.049, 7.206, 10.105], [1.815, 7.113, 10.246], [7.774, 3.92, 11.872], [8.007, 10.889, 12.184], [4.189, 9.296, 12.407], [4.172, 5.409, 12.48], [4.226, 1.72, 12.58], [0.586, 7.35, 12.77], [6.817, 1.768, 13.0], [6.534, 9.251, 13.546], [6.581, 5.453, 13.572], [3.518, 11.138, 14.31], [3.534, 7.38, 14.298], [3.492, 3.551, 14.352], [1.262, 1.74, 14.648], [1.31, 5.508, 14.653], [1.311, 9.171, 14.654], [6.337, 3.47, 15.347], [6.297, 11.233, 15.346], [6.298, 7.363, 15.45], [4.631, 5.444, 15.955], [4.606, 9.26, 15.976], [4.508, 1.685, 16.009], [1.658, 11.165, 16.405], [1.662, 3.559, 16.458], [1.702, 7.34, 16.446], [7.592, 5.44, 16.988], [7.592, 9.276, 16.978], [7.562, 1.682, 17.053], [4.304, 7.347, 17.917], [4.294, 11.136, 17.913], [4.288, 3.569, 17.92], [2.164, 5.469, 18.382], [2.155, 9.243, 18.37], [2.128, 1.69, 18.367], [7.265, 7.354, 18.984], [7.247, 11.122, 19.022], [7.255, 3.577, 19.033], [5.544, 5.469, 19.514], [5.533, 9.235, 19.505], [5.536, 1.685, 19.51], [2.596, 7.348, 20.176], [2.58, 11.13, 20.16], [2.592, 3.587, 20.177], [0.45, 5.476, 20.641], [0.445, 9.233, 20.635], [0.453, 1.69, 20.684], [5.204, 7.353, 21.499], [5.178, 11.125, 21.49], [5.186, 3.568, 21.501]]}}, {"contact_face": "(021)", "contact_strains_percent": [-0.3, -4.6], "area_angstrom2": 90.8, "formula": "Ge38Hf25Se59Zn51", "electron_barrier_eV": 0.9, "hole_barrier_eV": 1.39, "interface_energy_J_per_m2": 0.33, "rough_electron_barriers_at_the_semiconductors_upper_and_lower_faces_from_the_field_in_its_middle_eV": [1.2, 0.6], "k_mesh": [4, 4, 1], "largest_force_eV_per_angstrom": 0.1, "relaxation_settled": true, "thickest_mixed_layer_angstrom": 0.7, "contact_atoms": 63, "contact_atoms_over_3.6_angstrom_from_the_semiconductors": 41, "structure_from_the_learned_potential": {"lattice_angstrom": [[8.015, 5.667, 0.0], [-8.015, 5.667, 0.0], [2.441, -0.03, 41.017]], "species": ["Ge", "Ge", "Ge", "Ge", "Ge", "Ge", "Ge", "Ge", "Ge", "Hf", "Hf", "Hf", "Hf", "Hf", "Hf", "Ge", "Ge", "Se", "Hf", "Se", "Se", "Zn", "Se", "Se", "Zn", "Se", "Zn", "Se", "Se", "Se", "Zn", "Zn", "Zn", "Zn", "Zn", "Zn", "Zn", "Se", "Se", "Se", "Se", "Se", "Se", "Se", "Se", "Zn", "Zn", "Zn", "Zn", "Se", "Se", "Se", "Se", "Zn", "Zn", "Zn", "Zn", "Se", "Se", "Se", "Se", "Zn", "Zn", "Zn", "Zn", "Se", "Se", "Se", "Se", "Zn", "Zn", "Zn", "Zn", "Se", "Se", "Se", "Se", "Zn", "Zn", "Zn", "Zn", "Se", "Se", "Se", "Se", "Zn", "Zn", "Zn", "Zn", "Se", "Se", "Se", "Se", "Zn", "Zn", "Zn", "Zn", "Se", "Se", "Se", "Se", "Zn", "Zn", "Zn", "Zn", "Zn", "Zn", "Se", "Se", "Zn", "Zn", "Se", "Se", "Zn", "Zn", "Se", "Zn", "Se", "Se", "Zn", "Se", "Zn", "Se", "Se", "Se", "Se", "Se", "Se", "Hf", "Hf", "Hf", "Hf", "Hf", "Hf", "Ge", "Ge", "Ge", "Ge", "Ge", "Ge", "Ge", "Ge", "Ge", "Ge", "Ge", "Ge", "Hf", "Hf", "Hf", "Hf", "Hf", "Hf", "Ge", "Ge", "Ge", "Ge", "Ge", "Ge", "Ge", "Ge", "Ge", "Ge", "Ge", "Ge", "Hf", "Hf", "Hf", "Hf", "Hf", "Hf", "Ge", "Ge", "Ge"], "cartesian_positions_angstrom": [[4.174, 8.321, -16.553], [-3.918, 6.519, -16.542], [3.994, 4.493, -16.484], [-1.448, 6.52, -15.869], [-1.654, 10.135, -15.534], [-1.647, 2.649, -15.293], [1.835, 10.197, -15.242], [1.693, 2.721, -15.2], [1.771, 6.368, -15.216], [4.498, 6.32, -14.623], [-3.513, 4.722, -14.607], [-3.594, 8.34, -14.505], [-0.208, 4.678, -14.438], [-0.044, 8.353, -14.355], [-0.14, 0.614, -14.271], [2.769, 8.139, -13.705], [-5.511, 6.555, -13.617], [-1.871, 6.713, -13.212], [-2.204, 2.609, -12.514], [4.002, 4.514, -12.487], [-0.291, 10.136, -12.167], [2.222, 2.831, -12.018], [-0.001, 3.991, -11.876], [-4.033, 4.337, -11.852], [1.6, 8.692, -11.671], [5.965, 7.102, -10.108], [4.005, 5.607, -10.153], [-1.95, 7.228, -10.078], [-5.943, 7.114, -9.976], [1.956, 7.026, -9.974], [0.027, 11.409, -10.007], [-0.127, 5.693, -9.907], [-3.849, 5.838, -9.821], [-1.99, 8.484, -8.022], [-2.026, 2.828, -7.997], [1.987, 8.494, -7.99], [2.025, 2.853, -7.978], [4.017, 4.276, -8.089], [0.008, 9.947, -8.052], [-4.017, 4.23, -8.008], [-0.012, 4.208, -7.993], [2.004, 7.084, -6.011], [-2.004, 7.084, -6.011], [-2.004, 1.417, -6.011], [2.004, 1.417, -6.011], [-4.007, 5.667, -6.011], [0.0, 0.0, -6.011], [0.0, 5.667, -6.011], [4.007, 5.667, -6.011], [-4.007, 4.25, -4.007], [0.0, 9.918, -4.007], [0.0, 4.25, -4.007], [4.007, 4.25, -4.007], [-2.004, 8.501, -4.007], [2.004, 2.834, -4.007], [2.004, 8.501, -4.007], [-2.004, 2.834, -4.007], [-2.004, 7.084, -2.004], [2.004, 1.417, -2.004], [2.004, 7.084, -2.004], [-2.004, 1.417, -2.004], [0.0, 0.0, -2.004], [4.007, 5.667, -2.004], [-4.007, 5.667, -2.004], [0.0, 5.667, -2.004], [0.0, 9.918, 0.0], [4.007, 4.25, 0.0], [-4.007, 4.25, 0.0], [0.0, 4.25, 0.0], [2.004, 2.834, 0.0], [-2.004, 2.834, 0.0], [-2.004, 8.501, 0.0], [2.004, 8.501, 0.0], [2.004, 1.417, 2.004], [-2.004, 1.417, 2.004], [-2.004, 7.084, 2.004], [2.004, 7.084, 2.004], [4.007, 5.667, 2.004], [0.0, 5.667, 2.004], [0.0, 0.0, 2.004], [-4.007, 5.667, 2.004], [4.007, 4.25, 4.007], [0.0, 4.25, 4.007], [0.0, 9.918, 4.007], [-4.007, 4.25, 4.007], [-2.004, 2.834, 4.007], [2.004, 8.501, 4.007], [2.004, 2.834, 4.007], [-2.004, 8.501, 4.007], [-2.004, 1.417, 6.011], [2.004, 7.084, 6.011], [2.004, 1.417, 6.011], [-2.004, 7.084, 6.011], [0.0, 5.667, 6.011], [-4.007, 5.667, 6.011], [4.007, 5.667, 6.011], [0.0, 0.0, 6.011], [-4.012, 4.213, 7.972], [-0.002, 9.922, 8.001], [-0.003, 4.256, 8.033], [4.018, 4.282, 8.044], [2.011, 2.864, 7.988], [-2.0, 8.51, 7.989], [1.986, 8.474, 8.039], [-1.992, 2.805, 8.06], [-4.008, 5.695, 9.905], [-0.054, 11.333, 10.015], [-6.034, 7.055, 9.95], [-1.965, 7.018, 9.95], [4.017, 5.679, 10.11], [0.053, 5.582, 10.122], [2.003, 7.089, 10.077], [5.998, 7.149, 10.146], [-1.987, 8.804, 11.524], [1.963, 3.03, 11.696], [-4.007, 4.277, 11.88], [1.861, 8.67, 11.926], [-0.078, 10.062, 12.045], [4.0, 4.226, 12.08], [-1.879, 3.026, 12.105], [0.095, 4.387, 12.235], [-4.063, 5.854, 13.654], [-6.204, 6.681, 14.223], [2.002, 8.141, 14.367], [-2.022, 6.502, 14.67], [-2.072, 2.55, 14.677], [3.647, 4.538, 15.205], [-0.984, 10.182, 15.365], [1.751, 10.181, 16.16], [1.934, 6.477, 16.356], [1.942, 2.578, 16.379], [-2.6, 4.492, 16.431], [5.386, 6.404, 16.5], [-2.66, 8.332, 16.56], [0.039, 4.525, 17.168], [-0.033, 8.211, 17.294], [-0.011, 0.826, 17.294], [-4.589, 6.331, 17.429], [3.411, 8.371, 17.455], [3.206, 4.52, 17.806], [-2.299, 6.386, 18.461], [-2.313, 2.645, 18.468], [5.639, 4.53, 18.554], [0.828, 10.183, 18.807], [0.827, 2.656, 18.923], [0.824, 6.386, 18.93], [-4.469, 4.522, 19.628], [3.548, 6.495, 19.651], [-4.472, 8.212, 19.669], [-0.994, 4.511, 19.983], [6.996, 6.402, 19.972], [-1.016, 8.311, 19.995], [1.714, 4.516, 20.684], [-6.344, 6.372, 20.662], [1.687, 8.338, 20.649], [4.9, 4.521, 21.02], [-3.058, 6.376, 21.03], [-3.067, 2.665, 21.042], [-0.76, 10.216, 21.969], [-0.713, 6.406, 21.963], [-0.722, 2.599, 21.96], [-5.478, 4.537, 22.348], [2.508, 6.443, 22.33], [2.49, 2.577, 22.35], [-2.786, 4.539, 23.069], [5.206, 6.405, 23.007], [-2.825, 8.288, 22.995], [0.644, 4.463, 23.333], [0.654, 0.715, 23.404], [0.655, 8.37, 23.3], [3.335, 4.498, 23.998], [-4.672, 6.458, 24.135], [3.418, 8.275, 24.085]]}, "structure_relaxed_in_r2scan": {"lattice_angstrom": [[8.015, 5.667, 0.0], [-8.015, 5.667, 0.0], [2.412, -0.03, 41.045]], "species": ["Ge", "Ge", "Ge", "Ge", "Ge", "Ge", "Ge", "Ge", "Ge", "Hf", "Hf", "Hf", "Hf", "Hf", "Hf", "Ge", "Ge", "Se", "Hf", "Se", "Se", "Zn", "Se", "Se", "Zn", "Se", "Zn", "Se", "Se", "Se", "Zn", "Zn", "Zn", "Zn", "Zn", "Zn", "Zn", "Se", "Se", "Se", "Se", "Se", "Se", "Se", "Se", "Zn", "Zn", "Zn", "Zn", "Se", "Se", "Se", "Se", "Zn", "Zn", "Zn", "Zn", "Se", "Se", "Se", "Se", "Zn", "Zn", "Zn", "Zn", "Se", "Se", "Se", "Se", "Zn", "Zn", "Zn", "Zn", "Se", "Se", "Se", "Se", "Zn", "Zn", "Zn", "Zn", "Se", "Se", "Se", "Se", "Zn", "Zn", "Zn", "Zn", "Se", "Se", "Se", "Se", "Zn", "Zn", "Zn", "Zn", "Se", "Se", "Se", "Se", "Zn", "Zn", "Zn", "Zn", "Zn", "Zn", "Se", "Se", "Zn", "Zn", "Se", "Se", "Zn", "Zn", "Se", "Zn", "Se", "Se", "Zn", "Se", "Zn", "Se", "Se", "Se", "Se", "Se", "Se", "Hf", "Hf", "Hf", "Hf", "Hf", "Hf", "Ge", "Ge", "Ge", "Ge", "Ge", "Ge", "Ge", "Ge", "Ge", "Ge", "Ge", "Ge", "Hf", "Hf", "Hf", "Hf", "Hf", "Hf", "Ge", "Ge", "Ge", "Ge", "Ge", "Ge", "Ge", "Ge", "Ge", "Ge", "Ge", "Ge", "Hf", "Hf", "Hf", "Hf", "Hf", "Hf", "Ge", "Ge", "Ge"], "cartesian_positions_angstrom": [[4.124, 8.348, -16.53], [-3.877, 6.507, -16.57], [4.093, 4.513, -16.553], [-1.435, 6.482, -15.86], [-1.648, 10.164, -15.534], [-1.689, 2.653, -15.294], [1.813, 10.204, -15.245], [1.705, 2.713, -15.233], [1.749, 6.358, -15.305], [4.474, 6.333, -14.612], [-3.526, 4.725, -14.586], [-3.616, 8.359, -14.515], [-0.198, 4.643, -14.442], [-0.072, 8.35, -14.409], [-0.115, 0.654, -14.3], [2.733, 8.102, -13.72], [-5.494, 6.576, -13.605], [-1.899, 6.715, -13.22], [-2.168, 2.599, -12.477], [4.004, 4.554, -12.476], [-0.298, 10.153, -12.171], [2.279, 2.793, -12.022], [0.043, 3.986, -11.884], [-4.033, 4.312, -11.855], [1.616, 8.753, -11.688], [5.966, 7.093, -10.078], [3.984, 5.618, -10.161], [-1.964, 7.218, -10.066], [-5.95, 7.107, -9.955], [1.936, 7.048, -9.999], [0.031, 11.383, -10.032], [-0.132, 5.691, -9.926], [-3.864, 5.824, -9.822], [-1.993, 8.484, -8.027], [-2.023, 2.833, -8.0], [1.976, 8.489, -8.001], [2.027, 2.858, -7.977], [4.016, 4.284, -8.082], [0.003, 9.949, -8.042], [-4.02, 4.224, -7.994], [-0.01, 4.217, -7.991], [2.004, 7.084, -6.011], [-2.004, 7.084, -6.011], [-2.004, 1.417, -6.011], [2.004, 1.417, -6.011], [-4.007, 5.667, -6.011], [0.0, 0.0, -6.011], [0.0, 5.667, -6.011], [4.007, 5.667, -6.011], [-4.007, 4.25, -4.007], [0.0, 9.918, -4.007], [0.0, 4.25, -4.007], [4.007, 4.25, -4.007], [-2.004, 8.501, -4.007], [2.004, 2.834, -4.007], [2.004, 8.501, -4.007], [-2.004, 2.834, -4.007], [-2.004, 7.084, -2.004], [2.004, 1.417, -2.004], [2.004, 7.084, -2.004], [-2.004, 1.417, -2.004], [0.0, 0.0, -2.004], [4.007, 5.667, -2.004], [-4.007, 5.667, -2.004], [0.0, 5.667, -2.004], [0.0, 9.918, 0.0], [4.007, 4.25, 0.0], [-4.007, 4.25, 0.0], [0.0, 4.25, 0.0], [2.004, 2.834, 0.0], [-2.004, 2.834, 0.0], [-2.004, 8.501, 0.0], [2.004, 8.501, 0.0], [2.004, 1.417, 2.004], [-2.004, 1.417, 2.004], [-2.004, 7.084, 2.004], [2.004, 7.084, 2.004], [4.007, 5.667, 2.004], [0.0, 5.667, 2.004], [0.0, 0.0, 2.004], [-4.007, 5.667, 2.004], [4.007, 4.25, 4.007], [0.0, 4.25, 4.007], [0.0, 9.918, 4.007], [-4.007, 4.25, 4.007], [-2.004, 2.834, 4.007], [2.004, 8.501, 4.007], [2.004, 2.834, 4.007], [-2.004, 8.501, 4.007], [-2.004, 1.417, 6.011], [2.004, 7.084, 6.011], [2.004, 1.417, 6.011], [-2.004, 7.084, 6.011], [0.0, 5.667, 6.011], [-4.007, 5.667, 6.011], [4.007, 5.667, 6.011], [0.0, 0.0, 6.011], [-4.014, 4.214, 7.96], [-0.004, 9.925, 7.996], [0.0, 4.259, 8.026], [4.02, 4.286, 8.034], [2.012, 2.87, 7.984], [-2.001, 8.516, 7.987], [1.982, 8.478, 8.044], [-1.991, 2.815, 8.058], [-4.013, 5.693, 9.892], [-0.058, 11.329, 10.019], [-6.037, 7.053, 9.934], [-1.967, 7.016, 9.936], [4.017, 5.691, 10.097], [0.053, 5.582, 10.122], [2.0, 7.093, 10.071], [6.002, 7.151, 10.129], [-1.988, 8.806, 11.504], [1.97, 3.051, 11.652], [-4.01, 4.28, 11.856], [1.867, 8.668, 11.943], [-0.082, 10.06, 12.044], [4.004, 4.243, 12.062], [-1.883, 3.031, 12.087], [0.096, 4.38, 12.223], [-4.083, 5.908, 13.587], [-6.213, 6.652, 14.259], [1.958, 8.128, 14.386], [-2.048, 6.485, 14.653], [-2.179, 2.563, 14.653], [3.672, 4.514, 15.189], [-0.993, 10.186, 15.371], [1.734, 10.169, 16.175], [2.0, 6.459, 16.382], [2.005, 2.586, 16.399], [-2.536, 4.483, 16.433], [5.386, 6.401, 16.508], [-2.64, 8.326, 16.554], [0.073, 4.524, 17.183], [-0.013, 8.21, 17.286], [-0.006, 0.828, 17.28], [-4.598, 6.318, 17.475], [3.42, 8.374, 17.505], [3.224, 4.52, 17.839], [-2.34, 6.398, 18.482], [-2.33, 2.634, 18.483], [5.641, 4.531, 18.578], [0.818, 10.184, 18.8], [0.842, 2.628, 18.918], [0.838, 6.403, 18.921], [-4.446, 4.518, 19.654], [3.558, 6.5, 19.668], [-4.462, 8.211, 19.683], [-0.988, 4.508, 19.953], [7.01, 6.413, 19.967], [-1.003, 8.309, 19.974], [1.697, 4.512, 20.679], [-6.344, 6.381, 20.688], [1.682, 8.334, 20.676], [4.882, 4.524, 21.069], [-3.064, 6.375, 21.08], [-3.063, 2.664, 21.086], [-0.746, 10.205, 21.941], [-0.697, 6.402, 21.934], [-0.72, 2.614, 21.98], [-5.498, 4.538, 22.34], [2.513, 6.418, 22.316], [2.487, 2.581, 22.337], [-2.794, 4.539, 23.096], [5.214, 6.413, 23.039], [-2.823, 8.293, 23.025], [0.65, 4.478, 23.347], [0.65, 0.706, 23.42], [0.654, 8.348, 23.342], [3.336, 4.479, 24.015], [-4.678, 6.441, 24.158], [3.384, 8.308, 24.108]]}}, {"contact_face": "(010)", "contact_strains_percent": [6.9, -0.3], "area_angstrom2": 90.8, "formula": "Ge48Hf31Se53Zn47", "electron_barrier_eV": 0.71, "hole_barrier_eV": 1.58, "interface_energy_J_per_m2": 0.38, "rough_electron_barriers_at_the_semiconductors_upper_and_lower_faces_from_the_field_in_its_middle_eV": [0.76, 0.66], "k_mesh": [4, 2, 1], "largest_force_eV_per_angstrom": 0.06, "relaxation_settled": true, "thickest_mixed_layer_angstrom": 0.2, "contact_atoms": 79, "contact_atoms_over_3.6_angstrom_from_the_semiconductors": 54, "structure_from_the_learned_potential": {"lattice_angstrom": [[8.015, 0.0, 0.0], [0.0, 11.334, 0.0], [-1.996, 1.98, 41.862]], "species": ["Hf", "Hf", "Hf", "Hf", "Hf", "Hf", "Ge", "Ge", "Ge", "Ge", "Ge", "Ge", "Ge", "Ge", "Ge", "Ge", "Ge", "Ge", "Hf", "Hf", "Hf", "Hf", "Hf", "Hf", "Hf", "Zn", "Se", "Se", "Zn", "Se", "Se", "Se", "Se", "Se", "Zn", "Zn", "Se", "Zn", "Zn", "Zn", "Zn", "Zn", "Se", "Se", "Zn", "Se", "Se", "Se", "Se", "Se", "Se", "Zn", "Zn", "Zn", "Zn", "Se", "Se", "Se", "Se", "Zn", "Zn", "Zn", "Zn", "Se", "Se", "Se", "Se", "Zn", "Zn", "Zn", "Zn", "Se", "Se", "Se", "Se", "Zn", "Zn", "Zn", "Zn", "Se", "Se", "Se", "Se", "Zn", "Zn", "Zn", "Zn", "Se", "Se", "Se", "Se", "Zn", "Zn", "Zn", "Zn", "Se", "Se", "Se", "Se", "Zn", "Zn", "Zn", "Zn", "Se", "Se", "Zn", "Zn", "Se", "Se", "Zn", "Zn", "Zn", "Zn", "Zn", "Zn", "Se", "Se", "Se", "Se", "Se", "Se", "Se", "Se", "Se", "Zn", "Hf", "Hf", "Hf", "Hf", "Hf", "Hf", "Ge", "Ge", "Ge", "Ge", "Ge", "Ge", "Ge", "Ge", "Ge", "Ge", "Ge", "Ge", "Hf", "Hf", "Hf", "Hf", "Hf", "Hf", "Ge", "Ge", "Ge", "Ge", "Ge", "Ge", "Ge", "Ge", "Ge", "Ge", "Ge", "Ge", "Hf", "Hf", "Hf", "Hf", "Hf", "Hf", "Ge", "Ge", "Ge", "Ge", "Ge", "Ge", "Ge", "Ge", "Ge", "Ge", "Ge", "Ge"], "cartesian_positions_angstrom": [[2.005, 6.035, -17.287], [6.012, 2.198, -17.297], [2.005, 2.18, -17.284], [6.012, 6.038, -17.257], [2.006, 9.767, -17.229], [6.013, 9.758, -17.221], [7.99, 4.084, -16.631], [4.038, 4.083, -16.632], [7.93, 0.363, -16.515], [4.095, 0.362, -16.518], [4.019, 7.881, -16.494], [8.008, 7.881, -16.49], [2.008, 4.127, -15.05], [2.006, 0.303, -14.893], [6.015, 4.053, -14.88], [2.007, 7.828, -14.552], [6.013, 0.445, -14.499], [6.015, 7.864, -14.462], [4.025, 5.917, -14.466], [8.007, 5.917, -14.464], [4.008, 9.799, -14.448], [0.008, 9.801, -14.447], [0.116, 2.296, -14.342], [3.898, 2.296, -14.346], [2.009, 0.243, -12.278], [2.007, 3.082, -12.226], [4.073, 4.39, -12.232], [7.952, 4.388, -12.233], [2.002, 8.426, -11.976], [0.033, 9.952, -11.783], [3.979, 9.946, -11.782], [6.01, 7.166, -10.183], [6.018, 1.608, -10.169], [2.002, 6.976, -10.06], [4.13, 5.692, -10.025], [7.889, 5.689, -10.026], [2.01, 1.502, -9.982], [4.189, 11.49, -9.744], [7.849, 11.49, -9.74], [6.011, 8.386, -8.094], [6.012, 2.783, -8.043], [2.005, 8.453, -8.06], [7.985, 4.262, -8.039], [4.036, 4.262, -8.041], [2.004, 2.982, -7.86], [4.014, 9.873, -7.98], [8.008, 9.872, -7.978], [6.011, 7.084, -6.011], [6.011, 1.417, -6.011], [2.004, 7.084, -6.011], [2.004, 1.417, -6.011], [0.0, 0.0, -6.011], [0.0, 5.667, -6.011], [4.007, 0.0, -6.011], [4.007, 5.667, -6.011], [0.0, 9.918, -4.007], [0.0, 4.25, -4.007], [4.007, 9.918, -4.007], [4.007, 4.25, -4.007], [2.004, 2.834, -4.007], [2.004, 8.501, -4.007], [6.011, 2.834, -4.007], [6.011, 8.501, -4.007], [2.004, 1.417, -2.004], [2.004, 7.084, -2.004], [6.011, 1.417, -2.004], [6.011, 7.084, -2.004], [4.007, 5.667, -2.004], [4.007, 0.0, -2.004], [0.0, 5.667, -2.004], [0.0, 0.0, -2.004], [4.007, 4.25, 0.0], [4.007, 9.918, 0.0], [0.0, 4.25, 0.0], [0.0, 9.918, 0.0], [6.011, 8.501, 0.0], [6.011, 2.834, 0.0], [2.004, 8.501, 0.0], [2.004, 2.834, 0.0], [6.011, 7.084, 2.004], [6.011, 1.417, 2.004], [2.004, 7.084, 2.004], [2.004, 1.417, 2.004], [0.0, 0.0, 2.004], [0.0, 5.667, 2.004], [4.007, 0.0, 2.004], [4.007, 5.667, 2.004], [0.0, 9.918, 4.007], [0.0, 4.25, 4.007], [4.007, 9.918, 4.007], [4.007, 4.25, 4.007], [2.004, 2.834, 4.007], [2.004, 8.501, 4.007], [6.011, 2.834, 4.007], [6.011, 8.501, 4.007], [2.004, 1.417, 6.011], [2.004, 7.084, 6.011], [6.011, 1.417, 6.011], [6.011, 7.084, 6.011], [4.007, 5.667, 6.011], [4.007, 0.0, 6.011], [0.0, 5.667, 6.011], [0.0, 0.0, 6.011], [4.008, 9.834, 7.843], [8.015, 9.904, 7.908], [6.03, 8.554, 7.924], [1.987, 8.554, 7.924], [4.007, 4.241, 8.11], [8.015, 4.23, 8.123], [6.006, 2.764, 8.124], [2.01, 2.762, 8.125], [4.014, 6.009, 9.776], [0.007, 6.021, 9.77], [4.011, 11.045, 9.865], [8.015, 11.228, 9.889], [6.01, 7.392, 10.03], [2.018, 7.392, 10.031], [2.088, 1.138, 10.147], [5.927, 1.142, 10.147], [0.002, 9.868, 12.024], [4.01, 9.848, 12.054], [4.011, 5.744, 12.24], [0.003, 5.935, 12.271], [0.003, 2.49, 12.274], [4.014, 2.292, 12.962], [6.003, 7.931, 12.974], [2.016, 7.931, 12.974], [1.853, 0.491, 13.027], [6.164, 0.486, 13.029], [1.902, 4.187, 13.259], [6.116, 4.19, 13.262], [4.007, 7.977, 15.083], [4.007, 0.426, 15.08], [8.014, 7.988, 15.108], [2.003, 9.872, 15.096], [6.017, 9.871, 15.097], [8.014, 0.421, 15.181], [2.006, 6.12, 15.228], [6.017, 6.121, 15.229], [4.006, 4.164, 15.238], [6.017, 2.281, 15.254], [2.002, 2.28, 15.255], [8.016, 4.205, 15.329], [0.002, 6.145, 17.363], [0.0, 2.271, 17.402], [0.003, 9.853, 17.276], [4.01, 6.124, 17.32], [4.009, 2.264, 17.334], [4.009, 9.861, 17.232], [6.01, 4.203, 18.013], [6.01, 0.382, 17.992], [6.007, 8.008, 17.986], [2.012, 4.203, 18.013], [2.011, 0.382, 17.992], [2.015, 8.008, 17.985], [0.007, 4.2, 19.696], [0.007, 0.403, 19.704], [0.008, 7.996, 19.697], [4.014, 4.194, 19.69], [4.015, 0.41, 19.693], [4.015, 7.99, 19.686], [6.015, 2.288, 20.345], [6.011, 9.872, 20.354], [6.016, 6.101, 20.341], [2.011, 2.288, 20.346], [2.019, 9.872, 20.354], [2.013, 6.1, 20.341], [0.006, 2.289, 22.464], [0.007, 9.88, 22.466], [0.006, 6.096, 22.452], [4.013, 2.294, 22.453], [4.014, 9.88, 22.475], [4.013, 6.092, 22.451], [6.027, 4.193, 22.474], [6.02, 0.419, 22.525], [6.016, 7.986, 22.498], [2.008, 4.193, 22.474], [2.014, 0.419, 22.526], [2.02, 7.986, 22.498]]}, "structure_relaxed_in_r2scan": {"lattice_angstrom": [[8.015, 0.0, 0.0], [0.0, 11.334, 0.0], [-1.993, 2.014, 42.103]], "species": ["Hf", "Hf", "Hf", "Hf", "Hf", "Hf", "Ge", "Ge", "Ge", "Ge", "Ge", "Ge", "Ge", "Ge", "Ge", "Ge", "Ge", "Ge", "Hf", "Hf", "Hf", "Hf", "Hf", "Hf", "Hf", "Zn", "Se", "Se", "Zn", "Se", "Se", "Se", "Se", "Se", "Zn", "Zn", "Se", "Zn", "Zn", "Zn", "Zn", "Zn", "Se", "Se", "Zn", "Se", "Se", "Se", "Se", "Se", "Se", "Zn", "Zn", "Zn", "Zn", "Se", "Se", "Se", "Se", "Zn", "Zn", "Zn", "Zn", "Se", "Se", "Se", "Se", "Zn", "Zn", "Zn", "Zn", "Se", "Se", "Se", "Se", "Zn", "Zn", "Zn", "Zn", "Se", "Se", "Se", "Se", "Zn", "Zn", "Zn", "Zn", "Se", "Se", "Se", "Se", "Zn", "Zn", "Zn", "Zn", "Se", "Se", "Se", "Se", "Zn", "Zn", "Zn", "Zn", "Se", "Se", "Zn", "Zn", "Se", "Se", "Zn", "Zn", "Zn", "Zn", "Zn", "Zn", "Se", "Se", "Se", "Se", "Se", "Se", "Se", "Se", "Se", "Zn", "Hf", "Hf", "Hf", "Hf", "Hf", "Hf", "Ge", "Ge", "Ge", "Ge", "Ge", "Ge", "Ge", "Ge", "Ge", "Ge", "Ge", "Ge", "Hf", "Hf", "Hf", "Hf", "Hf", "Hf", "Ge", "Ge", "Ge", "Ge", "Ge", "Ge", "Ge", "Ge", "Ge", "Ge", "Ge", "Ge", "Hf", "Hf", "Hf", "Hf", "Hf", "Hf", "Ge", "Ge", "Ge", "Ge", "Ge", "Ge", "Ge", "Ge", "Ge", "Ge", "Ge", "Ge"], "cartesian_positions_angstrom": [[1.996, 6.046, -17.399], [6.004, 2.206, -17.38], [1.996, 2.16, -17.382], [6.003, 6.05, -17.383], [1.996, 9.787, -17.349], [6.004, 9.73, -17.35], [8.021, 4.099, -16.824], [3.988, 4.099, -16.824], [7.938, 0.322, -16.595], [4.069, 0.322, -16.596], [4.001, 7.892, -16.581], [8.004, 7.892, -16.582], [2.003, 4.154, -15.069], [2.002, 0.309, -14.93], [6.01, 4.114, -15.079], [2.005, 7.829, -14.4], [6.012, 0.479, -14.171], [6.011, 7.865, -14.26], [4.02, 5.935, -14.46], [8.001, 5.935, -14.463], [4.06, 9.832, -14.405], [-0.053, 9.829, -14.405], [0.058, 2.297, -14.454], [3.948, 2.296, -14.456], [2.004, 0.309, -12.268], [2.002, 3.198, -12.422], [4.126, 4.402, -12.242], [7.894, 4.403, -12.244], [2.009, 8.428, -11.908], [0.059, 9.948, -11.748], [3.954, 9.953, -11.749], [6.011, 7.176, -10.205], [6.012, 1.591, -10.158], [2.004, 6.957, -10.015], [4.135, 5.686, -10.057], [7.887, 5.687, -10.057], [2.004, 1.516, -9.976], [4.163, 11.489, -9.752], [7.86, 11.488, -9.754], [6.011, 8.376, -8.117], [6.012, 2.781, -8.054], [2.004, 8.468, -8.061], [7.98, 4.268, -8.035], [4.043, 4.267, -8.035], [2.004, 2.993, -7.874], [4.018, 9.876, -7.971], [8.004, 9.876, -7.971], [6.011, 7.084, -6.011], [6.011, 1.417, -6.011], [2.004, 7.084, -6.011], [2.004, 1.417, -6.011], [0.0, 0.0, -6.011], [0.0, 5.667, -6.011], [4.007, 0.0, -6.011], [4.007, 5.667, -6.011], [0.0, 9.918, -4.007], [0.0, 4.25, -4.007], [4.007, 9.918, -4.007], [4.007, 4.25, -4.007], [2.004, 2.834, -4.007], [2.004, 8.501, -4.007], [6.011, 2.834, -4.007], [6.011, 8.501, -4.007], [2.004, 1.417, -2.004], [2.004, 7.084, -2.004], [6.011, 1.417, -2.004], [6.011, 7.084, -2.004], [4.007, 5.667, -2.004], [4.007, 0.0, -2.004], [0.0, 5.667, -2.004], [0.0, 0.0, -2.004], [4.007, 4.25, 0.0], [4.007, 9.918, 0.0], [0.0, 4.25, 0.0], [0.0, 9.918, 0.0], [6.011, 8.501, 0.0], [6.011, 2.834, 0.0], [2.004, 8.501, 0.0], [2.004, 2.834, 0.0], [6.011, 7.084, 2.004], [6.011, 1.417, 2.004], [2.004, 7.084, 2.004], [2.004, 1.417, 2.004], [0.0, 0.0, 2.004], [0.0, 5.667, 2.004], [4.007, 0.0, 2.004], [4.007, 5.667, 2.004], [0.0, 9.918, 4.007], [0.0, 4.25, 4.007], [4.007, 9.918, 4.007], [4.007, 4.25, 4.007], [2.004, 2.834, 4.007], [2.004, 8.501, 4.007], [6.011, 2.834, 4.007], [6.011, 8.501, 4.007], [2.004, 1.417, 6.011], [2.004, 7.084, 6.011], [6.011, 1.417, 6.011], [6.011, 7.084, 6.011], [4.007, 5.667, 6.011], [4.007, 0.0, 6.011], [0.0, 5.667, 6.011], [0.0, 0.0, 6.011], [4.008, 9.844, 7.851], [8.015, 9.876, 7.877], [6.019, 8.546, 7.941], [1.997, 8.546, 7.941], [4.008, 4.238, 8.099], [8.015, 4.234, 8.12], [6.005, 2.752, 8.158], [2.011, 2.752, 8.158], [4.008, 5.992, 9.796], [0.001, 6.017, 9.795], [4.008, 11.064, 9.889], [8.015, 11.203, 9.867], [5.998, 7.383, 10.031], [2.018, 7.383, 10.031], [2.064, 1.141, 10.119], [5.952, 1.142, 10.119], [0.001, 9.917, 12.028], [4.008, 9.881, 12.09], [4.008, 5.708, 12.269], [0.001, 5.961, 12.299], [0.001, 2.539, 12.301], [4.008, 2.366, 12.891], [5.998, 7.974, 13.009], [2.019, 7.974, 13.009], [1.861, 0.59, 13.096], [6.156, 0.59, 13.096], [1.89, 4.195, 13.332], [6.127, 4.195, 13.332], [4.009, 8.005, 15.143], [4.009, 0.492, 15.162], [8.016, 8.034, 15.153], [1.995, 9.922, 15.104], [6.022, 9.922, 15.104], [8.016, 0.455, 15.24], [2.005, 6.163, 15.252], [6.013, 6.163, 15.252], [4.009, 4.182, 15.308], [6.028, 2.32, 15.322], [1.989, 2.32, 15.322], [8.016, 4.252, 15.394], [0.001, 6.161, 17.401], [0.001, 2.318, 17.469], [0.001, 9.9, 17.32], [4.008, 6.138, 17.373], [4.008, 2.311, 17.41], [4.008, 9.906, 17.282], [6.008, 4.236, 18.055], [6.006, 0.428, 18.005], [6.006, 8.034, 18.001], [2.01, 4.236, 18.055], [2.011, 0.428, 18.005], [2.011, 8.034, 18.001], [0.003, 4.238, 19.84], [0.004, 0.444, 19.829], [0.003, 8.024, 19.81], [4.011, 4.233, 19.828], [4.011, 0.433, 19.808], [4.011, 8.029, 19.8], [6.01, 2.324, 20.453], [6.02, 9.906, 20.438], [6.007, 6.134, 20.458], [2.012, 2.324, 20.454], [2.003, 9.906, 20.438], [2.015, 6.134, 20.458], [0.004, 2.306, 22.578], [0.004, 9.907, 22.566], [0.004, 6.136, 22.579], [4.011, 2.31, 22.581], [4.011, 9.93, 22.568], [4.011, 6.129, 22.583], [6.014, 4.217, 22.598], [6.022, 0.447, 22.62], [6.01, 8.036, 22.598], [2.006, 4.217, 22.597], [1.998, 0.447, 22.62], [2.011, 8.036, 22.598]]}}, {"contact_face": "(010)", "contact_strains_percent": [5.8, 0.8], "area_angstrom2": 90.8, "formula": "Ge60Hf37Se52Zn48", "electron_barrier_eV": 0.89, "hole_barrier_eV": 1.4, "interface_energy_J_per_m2": 0.65, "rough_electron_barriers_at_the_semiconductors_upper_and_lower_faces_from_the_field_in_its_middle_eV": [1.33, 0.44], "k_mesh": [4, 2, 1], "largest_force_eV_per_angstrom": 0.111, "relaxation_settled": true, "thickest_mixed_layer_angstrom": 0.0, "contact_atoms": 97, "contact_atoms_over_3.6_angstrom_from_the_semiconductors": 76, "structure_from_the_learned_potential": {"lattice_angstrom": [[8.015, 0.0, 0.0], [0.0, 11.334, 0.0], [-4.01, 2.068, 45.939]], "species": ["Hf", "Hf", "Hf", "Hf", "Hf", "Hf", "Ge", "Ge", "Ge", "Ge", "Ge", "Ge", "Ge", "Ge", "Ge", "Ge", "Hf", "Hf", "Hf", "Hf", "Ge", "Hf", "Hf", "Ge", "Se", "Se", "Zn", "Hf", "Zn", "Se", "Se", "Se", "Se", "Zn", "Zn", "Se", "Se", "Zn", "Zn", "Zn", "Zn", "Zn", "Se", "Se", "Zn", "Se", "Se", "Se", "Se", "Se", "Se", "Zn", "Zn", "Zn", "Zn", "Se", "Se", "Se", "Se", "Zn", "Zn", "Zn", "Zn", "Se", "Se", "Se", "Se", "Zn", "Zn", "Zn", "Zn", "Se", "Se", "Se", "Se", "Zn", "Zn", "Zn", "Zn", "Se", "Se", "Se", "Se", "Zn", "Zn", "Zn", "Zn", "Se", "Se", "Se", "Se", "Zn", "Zn", "Zn", "Zn", "Se", "Se", "Se", "Se", "Zn", "Zn", "Zn", "Zn", "Se", "Se", "Se", "Se", "Zn", "Zn", "Zn", "Zn", "Zn", "Zn", "Zn", "Zn", "Se", "Se", "Se", "Se", "Se", "Se", "Zn", "Zn", "Se", "Se", "Ge", "Hf", "Hf", "Hf", "Hf", "Hf", "Hf", "Ge", "Ge", "Ge", "Ge", "Ge", "Ge", "Ge", "Ge", "Ge", "Ge", "Ge", "Hf", "Hf", "Hf", "Hf", "Hf", "Hf", "Ge", "Ge", "Ge", "Ge", "Ge", "Ge", "Ge", "Ge", "Ge", "Ge", "Ge", "Ge", "Hf", "Hf", "Hf", "Hf", "Hf", "Hf", "Ge", "Ge", "Ge", "Ge", "Ge", "Ge", "Ge", "Ge", "Ge", "Ge", "Ge", "Ge", "Hf", "Hf", "Hf", "Hf", "Hf", "Hf", "Ge", "Ge", "Ge", "Ge", "Ge", "Ge", "Ge", "Ge", "Ge", "Ge", "Ge", "Ge"], "cartesian_positions_angstrom": [[3.963, 6.088, -17.308], [0.057, 6.087, -17.308], [7.995, 9.87, -17.299], [4.04, 9.87, -17.297], [4.037, 2.361, -17.275], [7.999, 2.362, -17.274], [2.011, 8.014, -16.66], [2.011, 0.493, -16.627], [6.02, 0.546, -16.594], [2.011, 4.178, -16.541], [6.019, 7.765, -16.438], [6.017, 4.263, -16.437], [6.018, 9.902, -15.042], [2.011, 9.916, -14.885], [2.01, 6.187, -14.786], [2.011, 2.302, -14.576], [7.993, 0.375, -14.494], [4.044, 0.375, -14.493], [4.059, 4.34, -14.486], [7.974, 4.342, -14.487], [6.018, 2.342, -14.424], [0.029, 8.113, -14.387], [3.992, 8.111, -14.386], [6.018, 6.336, -14.074], [7.99, 10.029, -12.287], [4.049, 10.03, -12.289], [6.021, 8.45, -12.202], [2.007, 5.937, -12.204], [2.004, 2.718, -12.02], [0.053, 4.283, -11.794], [3.958, 4.282, -11.793], [6.008, 1.472, -10.209], [2.002, 1.309, -10.069], [7.904, 11.34, -10.085], [4.112, 11.34, -10.084], [6.018, 7.197, -10.025], [2.01, 7.224, -9.987], [7.98, 5.783, -9.762], [4.059, 5.787, -9.762], [6.01, 2.685, -8.114], [2.004, 2.782, -8.054], [6.012, 8.538, -7.96], [7.998, 9.949, -8.059], [4.023, 9.948, -8.059], [2.004, 8.649, -7.845], [7.999, 4.192, -7.977], [4.022, 4.192, -7.978], [6.011, 7.084, -6.011], [6.011, 1.417, -6.011], [2.004, 7.084, -6.011], [2.004, 1.417, -6.011], [0.0, 0.0, -6.011], [0.0, 5.667, -6.011], [4.007, 0.0, -6.011], [4.007, 5.667, -6.011], [0.0, 9.918, -4.007], [0.0, 4.25, -4.007], [4.007, 9.918, -4.007], [4.007, 4.25, -4.007], [2.004, 2.834, -4.007], [2.004, 8.501, -4.007], [6.011, 2.834, -4.007], [6.011, 8.501, -4.007], [2.004, 1.417, -2.004], [2.004, 7.084, -2.004], [6.011, 1.417, -2.004], [6.011, 7.084, -2.004], [4.007, 5.667, -2.004], [4.007, 0.0, -2.004], [0.0, 5.667, -2.004], [0.0, 0.0, -2.004], [4.007, 4.25, 0.0], [4.007, 9.918, 0.0], [0.0, 4.25, 0.0], [0.0, 9.918, 0.0], [6.011, 8.501, 0.0], [6.011, 2.834, 0.0], [2.004, 8.501, 0.0], [2.004, 2.834, 0.0], [6.011, 7.084, 2.004], [6.011, 1.417, 2.004], [2.004, 7.084, 2.004], [2.004, 1.417, 2.004], [0.0, 0.0, 2.004], [0.0, 5.667, 2.004], [4.007, 0.0, 2.004], [4.007, 5.667, 2.004], [0.0, 9.918, 4.007], [0.0, 4.25, 4.007], [4.007, 9.918, 4.007], [4.007, 4.25, 4.007], [2.004, 2.834, 4.007], [2.004, 8.501, 4.007], [6.011, 2.834, 4.007], [6.011, 8.501, 4.007], [2.004, 1.417, 6.011], [2.004, 7.084, 6.011], [6.011, 1.417, 6.011], [6.011, 7.084, 6.011], [4.007, 5.667, 6.011], [4.007, 0.0, 6.011], [0.0, 5.667, 6.011], [0.0, 0.0, 6.011], [8.0, 9.889, 7.997], [4.022, 9.89, 7.997], [8.001, 4.245, 7.999], [4.019, 4.246, 8.0], [2.004, 8.524, 7.997], [2.004, 2.846, 8.017], [6.011, 8.424, 8.079], [6.011, 2.766, 8.09], [7.91, 5.818, 9.878], [4.117, 5.815, 9.88], [7.896, 11.39, 9.89], [4.125, 11.389, 9.89], [2.006, 7.118, 10.006], [2.003, 1.332, 9.992], [6.01, 1.478, 10.164], [6.012, 7.248, 10.185], [4.125, 4.157, 11.739], [7.894, 4.161, 11.739], [2.002, 3.067, 11.682], [2.004, 8.546, 11.98], [0.052, 10.116, 12.174], [3.96, 10.111, 12.175], [2.004, 6.515, 13.853], [0.062, 4.506, 14.256], [3.946, 4.507, 14.257], [8.02, 8.307, 14.269], [4.002, 8.307, 14.269], [0.017, 0.538, 14.335], [3.991, 0.539, 14.335], [6.012, 6.381, 14.365], [6.012, 2.501, 14.406], [2.006, 2.48, 14.532], [6.01, 10.099, 14.723], [2.004, 10.096, 14.902], [2.007, 7.921, 16.269], [2.005, 4.493, 16.293], [6.012, 4.405, 16.297], [6.013, 8.147, 16.431], [6.013, 0.693, 16.443], [2.007, 0.677, 16.537], [0.019, 2.55, 17.092], [3.993, 2.552, 17.093], [4.078, 6.266, 17.128], [7.948, 6.267, 17.128], [-0.0, 10.047, 17.145], [4.011, 10.046, 17.146], [2.003, 2.521, 19.231], [6.01, 2.511, 19.216], [2.003, 6.267, 19.221], [6.01, 6.272, 19.252], [2.002, 10.041, 19.232], [6.009, 10.06, 19.245], [8.016, 0.626, 19.231], [4.008, 0.626, 19.231], [8.012, 4.393, 19.228], [4.012, 4.393, 19.228], [8.022, 8.158, 19.235], [4.003, 8.158, 19.236], [2.005, 0.615, 21.361], [6.012, 0.624, 21.37], [2.004, 4.391, 21.372], [6.012, 4.384, 21.38], [2.004, 8.156, 21.379], [6.011, 8.166, 21.38], [0.005, 2.501, 22.007], [4.007, 2.501, 22.007], [0.002, 6.274, 22.006], [4.009, 6.274, 22.006], [0.003, 10.06, 22.002], [4.008, 10.06, 22.002], [0.007, 0.612, 23.764], [4.013, 0.612, 23.765], [0.008, 4.387, 23.766], [4.012, 4.386, 23.766], [0.006, 8.167, 23.757], [4.013, 8.167, 23.757], [6.016, 2.505, 24.402], [2.009, 2.499, 24.404], [6.016, 6.272, 24.386], [2.009, 6.276, 24.39], [6.016, 10.058, 24.391], [2.009, 10.052, 24.388], [8.025, 2.512, 26.541], [4.002, 2.512, 26.542], [8.018, 6.276, 26.528], [4.01, 6.276, 26.528], [8.027, 10.052, 26.528], [4.001, 10.051, 26.527], [6.016, 0.62, 26.53], [2.009, 0.599, 26.54], [6.016, 4.393, 26.533], [2.01, 4.404, 26.535], [6.017, 8.156, 26.506], [2.008, 8.153, 26.535]]}, "structure_relaxed_in_r2scan": {"lattice_angstrom": [[8.015, 0.0, 0.0], [0.0, 11.334, 0.0], [-4.01, 1.956, 46.091]], "species": ["Hf", "Hf", "Hf", "Hf", "Hf", "Hf", "Ge", "Ge", "Ge", "Ge", "Ge", "Ge", "Ge", "Ge", "Ge", "Ge", "Hf", "Hf", "Hf", "Hf", "Ge", "Hf", "Hf", "Ge", "Se", "Se", "Zn", "Hf", "Zn", "Se", "Se", "Se", "Se", "Zn", "Zn", "Se", "Se", "Zn", "Zn", "Zn", "Zn", "Zn", "Se", "Se", "Zn", "Se", "Se", "Se", "Se", "Se", "Se", "Zn", "Zn", "Zn", "Zn", "Se", "Se", "Se", "Se", "Zn", "Zn", "Zn", "Zn", "Se", "Se", "Se", "Se", "Zn", "Zn", "Zn", "Zn", "Se", "Se", "Se", "Se", "Zn", "Zn", "Zn", "Zn", "Se", "Se", "Se", "Se", "Zn", "Zn", "Zn", "Zn", "Se", "Se", "Se", "Se", "Zn", "Zn", "Zn", "Zn", "Se", "Se", "Se", "Se", "Zn", "Zn", "Zn", "Zn", "Se", "Se", "Se", "Se", "Zn", "Zn", "Zn", "Zn", "Zn", "Zn", "Zn", "Zn", "Se", "Se", "Se", "Se", "Se", "Se", "Zn", "Zn", "Se", "Se", "Ge", "Hf", "Hf", "Hf", "Hf", "Hf", "Hf", "Ge", "Ge", "Ge", "Ge", "Ge", "Ge", "Ge", "Ge", "Ge", "Ge", "Ge", "Hf", "Hf", "Hf", "Hf", "Hf", "Hf", "Ge", "Ge", "Ge", "Ge", "Ge", "Ge", "Ge", "Ge", "Ge", "Ge", "Ge", "Ge", "Hf", "Hf", "Hf", "Hf", "Hf", "Hf", "Ge", "Ge", "Ge", "Ge", "Ge", "Ge", "Ge", "Ge", "Ge", "Ge", "Ge", "Ge", "Hf", "Hf", "Hf", "Hf", "Hf", "Hf", "Ge", "Ge", "Ge", "Ge", "Ge", "Ge", "Ge", "Ge", "Ge", "Ge", "Ge", "Ge"], "cartesian_positions_angstrom": [[3.921, 6.201, -17.367], [0.092, 6.201, -17.367], [7.993, 9.992, -17.301], [4.035, 9.992, -17.301], [4.057, 2.454, -17.361], [7.971, 2.454, -17.36], [2.007, 8.128, -16.771], [2.007, 0.639, -16.66], [6.014, 0.643, -16.596], [2.007, 4.286, -16.639], [6.014, 7.87, -16.438], [6.014, 4.363, -16.487], [6.014, 10.018, -14.944], [2.007, 10.035, -14.925], [2.007, 6.308, -14.853], [2.006, 2.405, -14.533], [8.006, 0.492, -14.385], [4.023, 0.493, -14.385], [4.026, 4.456, -14.518], [8.002, 4.457, -14.519], [6.014, 2.431, -14.445], [0.024, 8.19, -14.397], [3.99, 8.191, -14.398], [6.014, 6.412, -14.007], [8.039, 10.055, -12.248], [3.989, 10.055, -12.248], [6.014, 8.554, -12.228], [2.005, 5.874, -12.244], [2.005, 2.549, -11.963], [0.067, 4.194, -11.826], [3.943, 4.194, -11.826], [6.012, 1.459, -10.208], [2.005, 1.253, -9.95], [7.896, 11.317, -10.044], [4.128, 11.317, -10.043], [6.012, 7.169, -10.078], [2.005, 7.182, -10.039], [7.962, 5.729, -9.84], [4.062, 5.729, -9.84], [6.011, 2.681, -8.127], [2.004, 2.811, -8.039], [6.012, 8.482, -8.0], [7.992, 9.909, -8.031], [4.031, 9.908, -8.031], [2.004, 8.601, -7.906], [7.992, 4.203, -7.982], [4.031, 4.204, -7.982], [6.011, 7.084, -6.011], [6.011, 1.417, -6.011], [2.004, 7.084, -6.011], [2.004, 1.417, -6.011], [0.0, 0.0, -6.011], [0.0, 5.667, -6.011], [4.007, 0.0, -6.011], [4.007, 5.667, -6.011], [0.0, 9.918, -4.007], [0.0, 4.25, -4.007], [4.007, 9.918, -4.007], [4.007, 4.25, -4.007], [2.004, 2.834, -4.007], [2.004, 8.501, -4.007], [6.011, 2.834, -4.007], [6.011, 8.501, -4.007], [2.004, 1.417, -2.004], [2.004, 7.084, -2.004], [6.011, 1.417, -2.004], [6.011, 7.084, -2.004], [4.007, 5.667, -2.004], [4.007, 0.0, -2.004], [0.0, 5.667, -2.004], [0.0, 0.0, -2.004], [4.007, 4.25, 0.0], [4.007, 9.918, 0.0], [0.0, 4.25, 0.0], [0.0, 9.918, 0.0], [6.011, 8.501, 0.0], [6.011, 2.834, 0.0], [2.004, 8.501, 0.0], [2.004, 2.834, 0.0], [6.011, 7.084, 2.004], [6.011, 1.417, 2.004], [2.004, 7.084, 2.004], [2.004, 1.417, 2.004], [0.0, 0.0, 2.004], [0.0, 5.667, 2.004], [4.007, 0.0, 2.004], [4.007, 5.667, 2.004], [0.0, 9.918, 4.007], [0.0, 4.25, 4.007], [4.007, 9.918, 4.007], [4.007, 4.25, 4.007], [2.004, 2.834, 4.007], [2.004, 8.501, 4.007], [6.011, 2.834, 4.007], [6.011, 8.501, 4.007], [2.004, 1.417, 6.011], [2.004, 7.084, 6.011], [6.011, 1.417, 6.011], [6.011, 7.084, 6.011], [4.007, 5.667, 6.011], [4.007, 0.0, 6.011], [0.0, 5.667, 6.011], [0.0, 0.0, 6.011], [8.0, 9.884, 7.981], [4.022, 9.884, 7.981], [8.003, 4.254, 7.993], [4.019, 4.254, 7.993], [2.004, 8.519, 8.004], [2.003, 2.858, 8.014], [6.011, 8.421, 8.083], [6.011, 2.779, 8.094], [7.913, 5.825, 9.892], [4.108, 5.825, 9.892], [7.904, 11.397, 9.864], [4.118, 11.397, 9.864], [2.003, 7.139, 10.021], [2.003, 1.337, 9.977], [6.011, 1.475, 10.148], [6.011, 7.25, 10.18], [4.153, 4.134, 11.709], [7.868, 4.134, 11.709], [2.003, 3.104, 11.635], [2.003, 8.63, 11.967], [-0.023, 10.095, 12.135], [4.03, 10.095, 12.135], [2.004, 6.502, 13.702], [0.092, 4.518, 14.214], [3.916, 4.519, 14.214], [8.027, 8.287, 14.247], [3.995, 8.287, 14.247], [0.014, 0.529, 14.24], [3.993, 0.529, 14.24], [6.011, 6.374, 14.518], [6.011, 2.477, 14.366], [2.004, 2.462, 14.473], [6.011, 10.102, 14.735], [2.004, 10.083, 14.823], [2.004, 7.906, 16.237], [2.004, 4.489, 16.322], [6.011, 4.36, 16.35], [6.011, 8.157, 16.516], [6.011, 0.703, 16.465], [2.004, 0.656, 16.523], [0.03, 2.533, 17.134], [3.977, 2.533, 17.134], [4.074, 6.262, 17.164], [7.948, 6.262, 17.164], [-0.017, 10.072, 17.13], [4.025, 10.072, 17.13], [2.004, 2.528, 19.268], [6.011, 2.513, 19.256], [2.004, 6.255, 19.25], [6.011, 6.274, 19.268], [2.004, 10.042, 19.241], [6.011, 10.065, 19.257], [8.013, 0.628, 19.253], [4.01, 0.628, 19.253], [8.01, 4.381, 19.262], [4.012, 4.381, 19.262], [8.032, 8.171, 19.248], [3.99, 8.171, 19.248], [2.004, 0.615, 21.396], [6.011, 0.619, 21.404], [2.004, 4.386, 21.418], [6.011, 4.381, 21.425], [2.004, 8.172, 21.408], [6.011, 8.172, 21.4], [0.001, 2.5, 22.043], [4.007, 2.5, 22.043], [-0.002, 6.281, 22.04], [4.01, 6.281, 22.04], [0.0, 10.064, 22.038], [4.008, 10.064, 22.038], [0.003, 0.616, 23.853], [4.005, 0.616, 23.853], [-0.001, 4.388, 23.855], [4.009, 4.388, 23.855], [0.0, 8.178, 23.846], [4.008, 8.178, 23.846], [6.011, 2.501, 24.481], [2.004, 2.498, 24.484], [6.011, 6.282, 24.458], [2.004, 6.288, 24.454], [6.011, 10.072, 24.487], [2.004, 10.065, 24.479], [8.017, 2.498, 26.641], [4.005, 2.498, 26.642], [8.025, 6.276, 26.614], [3.998, 6.276, 26.615], [8.032, 10.062, 26.641], [3.99, 10.062, 26.641], [6.011, 0.643, 26.645], [2.004, 0.597, 26.648], [6.011, 4.408, 26.63], [2.004, 4.4, 26.618], [6.011, 8.169, 26.6], [2.004, 8.163, 26.645]]}}], "notes_on_the_results": {"notes": ["in cells 1, 2, 3 and 4 the two interfaces together are rich in the semiconductor's anions, as the search could choose among a face's endings and add atoms; a real contact with fewer to draw on could have another barrier", "the search could add or remove atoms at the chemical potentials given, as if from a reservoir, and the interface energy includes what that gained; had the two crystals been their only source, with pure elements left over, the same cells would give 1.30 J/m², or less if those elements reacted in turn", "the calculated gap is 0.2 to 0.4 eV narrower than the measured one"]}, "run_times": ["structure search with the learned potential PET-MAD, 6 runs (170 to 197 atoms): 748 to 832 s each on 16 vCPUs (AMD EPYC, Intel Xeon).", "r²SCAN relaxation in our DFT code (170 atoms): 400 s on 16 vCPUs (AMD EPYC).", "r²SCAN single point in our DFT code (170 atoms): 735 s on 60 vCPUs (Intel Xeon).", "r²SCAN relaxation in our DFT code, 3 runs (173 to 197 atoms): 171 to 971 s each on 60 vCPUs (AMD EPYC, Intel Xeon).", "r²SCAN single point in our DFT code, 3 runs (173 to 197 atoms): 149 to 309 s each on 60 vCPUs (AMD EPYC, Intel Xeon)."]}